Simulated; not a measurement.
{"formula": "SbI3", "space_group": "R-3", "property": "point defect", "of": {"defect": "Se on I's site"}, "method": {"name": "HSE06 supercell at one k-point, with the atoms held where r²SCAN+rVV10 left them after a search in PBEsol, and corrected for its size", "program": "VASP 6.6.1, with our DFT code for the band gap and the permittivities, and pydefect 0.10.1 for the correction"}, "notes": ["Charges from +3 to −1 were calculated, in a supercell of 48 atoms whose images lie 13.3 Å apart. There, at one mean-value k-point, away from Γ, VASP relaxed 20 defect structures with PBEsol, and then, with r²SCAN+rVV10, the best at each charge that the defect held. A relaxation stops, often at its first step in the second functional, once it is predicted to gain under 4 meV more in the first or 8 meV in the second, and that gain is counted. One that runs out of steps may have up to 50 meV left. The size correction (after Kumagai and Oba) uses a static permittivity of 7 to 22 by axis.", "Only the nearest neighbours are listed, so longer bonds may be left out.", "The remaining notes are on the crystal's structure and ground state.", "The gap of a halide in r²SCAN+rVV10 is typically 25 to 35% too narrow, by our tests.", "With spin–orbit coupling a gap in r²SCAN+rVV10 is usually too narrow, so it needn't be nearer the real one than the gap without."], "caution": "Some of these results are doubtful; see the notes after them.", "structure": {"cell": {"a": 7.424, "c": 20.703}, "sites": [["Sb", "6c", 0, 0, 0.1683], ["I", "18f", 0.0058, 0.3366, 0.919]], "relaxed_in": "r²SCAN+rVV10", "starting_structure": "a measured one from the Crystallography Open Database"}, "values": {"host_band_gap_eV": 2.61, "stable_charges": null, "transition_levels": [{"charges": "+2/+1", "above_valence_band_eV": null, "below_conduction_band_eV": null}, {"charges": "+1/-1", "above_valence_band_eV": null, "below_conduction_band_eV": null}]}, "ground_state": {"method": "r²SCAN+rVV10", "program": "our DFT code", "energy_above_hull_meV_per_atom": 0, "magnetic_order": "none"}, "notes_on_the_results": {"notes": ["VASP then ran HSE06 on four of the defect's structures and on the perfect cell, with the atoms held. Those are the states that were stable in r²SCAN or might become so, and the hybrid hasn't tested any other charge. The valence-band top is the perfect cell's highest level, moved by r²SCAN's step from its k-point to the true top, and the gap of 2.6 eV is HSE06's by our DFT code. These values leave out spin–orbit coupling, which narrows the ground state's gap by 0.41 eV.", "As the Fermi level rises through the gap, the defect's charge seems to go from +2 to +1, then −1. (+2/+1) isn't settled, and came out 0.18 eV above the valence-band top and 2.44 eV below the conduction-band bottom. (+1/−1) isn't settled: at a charge of 0, the search for a trapped hole found only one that has at most a quarter of its orbital on any one atom, and whose depth this method can't give. Such a carrier can still be a small polaron that one atom shares with its neighbours. By r²SCAN or r²SCAN+rVV10, with the self-interaction taken out, most that we examined had over two thirds of their orbital on seven atoms. Whatever that state's energy, the charges +1 and −1 cross 0.29 eV above the valence-band top and 2.33 eV below the conduction-band bottom, so the acceptor level is at least that deep. The charge of +1 may not be stable at all, since the state at a charge of 0 may lie lower.", "Counting from the valence-band top, the study from r²SCAN+rVV10's energies, in the same gap, has (+2/−1) unsettled at 0.19 eV.", "At a charge of −1, it has 2 Sb at 2.59 to 2.63 Å, where I had 2 Sb at 3.00 to 3.07 Å. At a charge of +1, it has 1 I at 2.56 Å and 2 Sb at 2.75 to 2.89 Å, where I had 2 Sb at 3.00 to 3.07 Å, and lies 0.9 Å off the site, and one I atom has moved 3.4 Å towards the defect's site, and two I have formed a bond of 3.21 Å. At a charge of +2, with one unpaired electron and 38% of the atoms' spin on one I and one Se, it has 1 I at 2.53 Å and 2 Sb at 2.80 to 2.91 Å, where I had 2 Sb at 3.00 to 3.07 Å, and lies 0.9 Å off the site, and one I atom has moved 3.6 Å towards the defect's site, and two I have formed a bond of 3.18 Å.", "That near the valence-band top, and at so high a charge, (+2/+1) may not lie in the gap at all, given the error of the correction for the cell's size.", "HSE06 often makes so wide a gap too narrow, by a few tenths of an eV or, in the widest, by over 2 eV, so levels may lie further from one edge or both than is given, and one just inside the true gap may be missed."], "on_the_method": {"known_error": "Only two deep acceptors' levels were checked, which were 0.06 and 0.13 eV deeper than measured."}}, "run_times": {"this_property": ["Our DFT code, r²SCAN single point, 2 runs (8 atoms): 9 s (3×3×3 k-mesh) and 13 s (5×5×5 k-mesh) on 4 vCPUs (AMD EPYC).", "Our DFT code, r²SCAN single point with band energies, 3 runs (8 atoms, 3×3×3 k-mesh): from 11 s (bands at 15 k-points) to 17 s (bands at 51 k-points) on 4 vCPUs (AMD EPYC), summing to 43 s.", "Our DFT code, HSE06 single point with band energies (8 atoms, 3×3×3 k-mesh, bands at 6 k-points): 50 s on 16 vCPUs (AMD EPYC).", "Our DFT code, r²SCAN single point with band energies (8 atoms, 4×4×4 k-mesh, bands at 4 k-points): 12 s on 4 vCPUs (AMD EPYC).", "Our DFT code, r²SCAN DFPT Γ-point phonons, permittivity and Born charges with their ground state (8 atoms, 4×4×4 k-mesh, further k-points of its own for the field's response): 23 s on 16 vCPUs (AMD EPYC).", "pydefect, finite-size charge corrections, 33 runs: 2 to 3 s each on 4 vCPUs, summing to 70 s.", "Its runs, timed or not, include those on the perfect crystal, and the semilocal search for the defect's structures."]}}